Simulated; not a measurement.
{"formula": "MnPS3", "space_group": "C2/m", "property": "relaxed structure and ground state", "method": {"name": "r²SCAN+D3", "program": "dft", "in_general": "The crystal is relaxed with density functional theory in a plane-wave PAW code, using r²SCAN+D3, with spin. That is r²SCAN, a meta-GGA functional, with the D3(BJ) correction for dispersion forces. DFT starts from a learned potential's guess (PET-MAD or PET-OMat) where that lies near the starting structure, and from the starting structure too where the guess goes far. A few collinear magnetic orders are tried wherever a moment survives, and the relaxation keeps the starting symmetry unless such an order lowers it. All this is at 0 K, for perfectly ordered crystals, without zero-point energy, spin–orbit coupling or a Hubbard U. D3 adds an attraction between pairs of atoms, whose strength goes by their elements and their numbers of neighbours. It is used with Becke–Johnson damping and without its three-body term. D4 has one, but its pair terms differ too, since they depend on charges and have other fitted numbers. In the binding between layers, chains or molecules, that difference outweighed the triples in about half of 38 crystals that we compared. For some elements the pairs' strength can change abruptly with the number of neighbours, which put steps of up to 75 meV per atom in the energies of their measured crystals as we scaled the cells. Such steps turned up with Cr, Mn, Fe, Co, Ni, Ge, Mo, Tc, Ru, Pd, In, Sn, W, Re, Tl and Pb, though seldom with some of them."}, "notes": ["The dispersion term of r²SCAN+D3 can change abruptly with an atom's number of neighbours. As we scaled measured crystals' cells, this put steps of up to 75 meV per atom in the energies of some with Mn. We didn't check this crystal or its elements' references for such a step. One could make its cell and energy wrong."], "caution": "Some of these results are doubtful; see the notes after them.", "values": {"volume_Å3_per_atom": 20.25, "density_g_per_cm3": 2.99, "formation_energy_eV_per_atom": -0.695, "band_gap_eV": 1.88, "least_direct_gap_eV": 1.95, "magnetic_order": "antiferromagnetic", "net_spin_moment_μB_per_formula_unit": 0.0, "largest_atomic_spin_moment_μB": 4.33}, "structure": {"cell": {"a": 6.019, "b": 10.431, "c": 6.749, "beta": 107.1}, "sites": [["Mn", "4g", 0, 0.1674, 0], ["P", "4i", 0.4436, 0, 0.8298], ["S", "4i", 0.256, 0, 0.2488], ["S", "8j", 0.2454, 0.3372, 0.2507]], "relaxed_in": "r²SCAN+D3", "starting_structure": "a calculated one from the Materials Project", "before_relaxation": {"space_group": "C2/m", "cell": {"a": 6.076, "b": 10.515, "c": 7.053, "beta": 106.48}, "sites": [["Mn", "4g", 0, 0.1668, 0], ["P", "4i", 0.4462, 0, 0.8378], ["S", "4i", 0.2564, 0, 0.2391], ["S", "8j", 0.2405, 0.3387, 0.2391]]}}, "notes_on_the_results": {"notes": ["Relaxed MnPS₃: space group C2/m, 10 atoms in the primitive cell, 20.25 Å³ per atom, 2.99 g/cm³", "Neighbours: Mn has 6 S (4 at 2.59 and 2 at 2.60 Å) [MnS₆ octahedron, angles 85 to 96°]. P has 3 S at 2.03 Å and 1 P at 2.20 Å. S1 has 1 P at 2.03 Å and 2 Mn at 2.59 Å. S2 has 1 P at 2.03 Å and 2 Mn at 2.59 and 2.60 Å. The shortest Mn–Mn distance is 3.47 Å.", "The strongest bonds, judged by their lengths, form layers, and the shortest contact between those is P–S at 3.75 Å.", "Formation energy: −0.695 eV per atom, from antiferromagnetic δ-Mn (space group Im-3m, not its usual form), black P (space group Cmce; measured enthalpies usually start from red P or else from white P, which lies higher) and orthorhombic S₈ (space group Fddd).", "D3's coefficients for Mn aren't steady in this crystal. As its lengths go from 85% to 102%, their change moves D3's energy by 34 meV per atom, by the program s-dftd3. In our tests of HSE06+D3, crystals in which it moved by over 8 meV per atom typically came out 2% larger in volume than in r²SCAN+rVV10, and others 3% smaller. So this cell and its energy may be false.", "Magnetism: antiferromagnetic, with no net moment. Spins are opposed in all of the Mn–Mn pairs at 3.47 Å and in all at 3.49 Å. The spins form alternating (010) layers, 1.7 to 3.5 Å apart. The moments within atomic spheres, whose radii are about 0.4 of each atom's shortest bond and so grow with it, are Mn ±4.33 μB.", "This is the lowest state found from 12 collinear starts. On the structure relaxed from parallel spins, rougher runs with fewer k-points give the states these energies in meV per Mn, by the share of Mn–Mn pairs that are opposed: this order (all at 3.48 Å, all at 3.50 Å and half at 6.76 Å), −58; half at 3.48 Å, none at 3.50 Å and 1/4 at 6.76 Å, −36; half at 3.48 Å, none at 3.50 Å and 3/4 at 6.76 Å, −36; none at 3.48 Å, all at 3.50 Å and none at 6.76 Å, −35; parallel, 0. With each relaxed and with the full k-points, this state lies 60 meV per Mn below parallel spins. The list leaves out further states, from −35 up.", "Band gap (r²SCAN+D3): 1.88 eV, indirect, from a point near k = (0.4, 1, −0.31) to a point near k = (0.65, 0, −0.39). The least direct gap is 1.95 eV, at a point near k = (0.34, 1, −0.34). Here k is in the reciprocal axes of the conventional cell."], "on_the_method": {"caveats": ["D3's coefficients for Mn aren't steady in this crystal. As its lengths go from 85% to 102%, their change moves D3's energy by 34 meV per atom, by the program s-dftd3. In our tests of HSE06+D3, crystals in which it moved by over 8 meV per atom typically came out 2% larger in volume than in r²SCAN+rVV10, and others 3% smaller. So this cell and its energy may be false.", "D3's coefficients change steeply with this crystal's size, which may have given it a false cell, energy, modulus or magnetic order."]}}, "run_times": {"this_calculation": ["r²SCAN+D3 single point, 3 runs (10 atoms, spin-polarised): from 10 s (45 k-points) to 11 s (4×4×4 k-mesh, light settings) on 4 vCPUs, summing to 31 s.", "r²SCAN+D3 single point, 11 runs (spin-polarised): from 4 s (20 atoms, 32 k-points, light settings) to 15 s (10 atoms, 192 k-points) on 16 vCPUs, summing to 88 s.", "r²SCAN+D3 relaxation, 5 runs (10 atoms, spin-polarised): from 5 s (100 k-points, 2 steps) to 26 s (180 k-points, 2 steps) on 16 vCPUs, summing to 68 s.", "r²SCAN+D3 single point with band energies, 3 runs (10 atoms, 192 k-points, spin-polarised): from 10 s (bands at 30 k-points) to 14 s (bands at 119 k-points) on 16 vCPUs (AMD EPYC), summing to 35 s.", "s-dftd3, D3 dispersion energies at several volumes (10 atoms): 2 s on 4 vCPUs (AMD EPYC).", "Together these used 53 vCPU-minutes."]}}